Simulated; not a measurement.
{"step": "SiH4* + Br* → SiH3* + HBr*", "covered_by": "Br*, 12 in the cell, or 8.8 a nm²", "face": "C54-TiSi₂(111)", "about": "Part of a network of reactions for the thermal atomic layer deposition of TiSi2 on itself. The slab was cut from the crystal at rev-vdW-DF2's lattice (a = 4.805, b = 8.267, c = 8.541 Å), and is 6.9 Å thick, with its lowest 42% of atoms held and Si outermost. In rev-vdW-DF2 it had the lowest surface energy of 26 endings of 9 low-index faces that aren't polar, each in its smallest cell, at chemical potentials midway between those of the film's equilibria with its two neighbouring solids. In rev-vdW-DF2's tests of this slab with Cl, CO and an adatom, a finer k-mesh than the energies' moved an energy of adsorption by up to 0.01 eV (1.1%), a wider cell (where the site was the same) by 0.006 eV (0.5%), and more held layers by 0.04 eV (3.5%), where the percentages are of those energies' mean size. The film is taken to be this form of the crystal, though it may grow in another, or be amorphous.", "method": "Plane-wave PAW DFT in our DFT code. rev-vdW-DF2 made the structures and vibrations, from starts that learned potentials proposed, and r²SCAN+rVV10, optB88-vdW and RPBE are single points on those structures. optB88-vdW is close kin to rev-vdW-DF2, so their agreement shows little. RPBE has no dispersion, so it binds large fragments too weakly, to the slab and to each other. A star marks what is adsorbed. Energies are electronic, with no zero-point energy unless they say so. PET-MAD ran with D3 dispersion. The slab is Ti24Si48, with its lowest 30 atoms held, in a cell of 1.36 nm² by 27.5 Å, with a dipole correction. Its k-mesh is 2×2 shifted for structures and 3×3 for energies, which are extrapolated from a Gaussian smearing of 0.2 eV. Each energy had a search for lower electronic states. rev-vdW-DF2's also tested for a magnet, and the other methods have spin only where it found one. In a bond or a structure the slab's atoms are marked (s) and the layer's (l), and z is from the slab's highest atom under the layer alone. Atoms count as bonded within 1.22 times the sum of their covalent radii plus 0.1 Å, and hollows of different stacking aren't told apart. Wavenumbers are with the slab held still, so by the reduced mass the stretch of a bond to one of its atoms is too low, by up to about half where that atom is much the lighter. The layer is held still too, so the stretch of a heavy atom's bond to one of its light atoms can be several times too low. The layer's copies are spectators, and whatever the equation names is added to them. Every structure has that same count, which stay whole on the slab but are arranged anew, and its energy is taken against the layer alone, as its own search arranged it, which needn't be the lowest way. What is added can squeeze the spectators into the rest of a small cell, which can cost more than on a wide face at this coverage. Only a metal atom that is added, bare or in a complex, may bond to spectators, and not if one of its ligands is their like. Any other bond to one counts as another species, and so as another step. Whether such a layer would form, or last at a process's temperature, isn't tested here. Each reactant and product is at its lowest found, in a cell of its own with the whole layer. But SiH4* was sought by landing the free molecule, so a lower form may lie behind a barrier. A path may pass through such a form, and the values still count from the given one.", "the_layer_alone_in_rev-vdW-DF2": {"copies_by_their_bonds": {"Br to 1 Si and 1 Ti": 5, "Br to 1 Si": 4, "Br to 1 Si and 2 Ti": 2, "Br to 2 Si and 1 Ti": 1}, "it_rebuilds_the_face": "It moves atoms of the slab by up to about 1.8 Å."}, "search": "The learned potential PET-MAD began 36 scans and 80 guesses with the bonds half made, tried tops in 240 further arrangements of the spectators, and refined the lowest.", "known_errors": ["Against 15 barriers of small molecules on Ru, Rh, Ir and NiAl, derived from measurements (three are those of functionals that match molecular beams, one of them RPBE), the mean absolute error was 0.41 eV (46% of the mean size) in rev-vdW-DF2, 0.50 (55%) in r²SCAN+rVV10, 0.35 (39%) in optB88-vdW and 0.16 (18%) in RPBE. On average rev-vdW-DF2 put the 7 from the gas 0.56 eV (77%) too low, the 5 splittings on the surface 0.29 eV (31%) too low and the 3 recombinations 0.28 eV (22%) too high. In rev-vdW-DF2, 29 differences between them of over 0.2 eV (0.87 on average) were 58% off, and 86% had the right sign. So rev-vdW-DF2 missed our pass mark (0.2 eV and 25%, with differences under 50% off and 85% right in sign). RPBE met it. Trends between faces are barely tested. No measured case had a halogen, a precursor or a large ligand, or was on Mo or a silicide.", "That check is of clean faces. Among spectators only two values were checked, water's binding among O on Ru and CO's barrier to burning among O on Rh (with 0.44 of a layer, against the measured 0.5), and the mean absolute error was 0.18 eV (20% of the mean size) in rev-vdW-DF2, 0.33 (37%) in r²SCAN+rVV10, 0.18 (21%) in optB88-vdW and 0.27 (30%) in RPBE. These are too few for a pass.", "A lower arrangement may exist. A fragment that is no step's reactant has seldom had such a start.", "Of 161 random states and tops on covered faces, a search twice as long from another seed found one lower by over 0.1 eV for 29 (18%), by 1.12 eV at most, and only a higher one for 25. It found one for 1 of the 2 that had none.", "In 14 random cases with no spin in the narrower cells, VASP's r²SCAN+rVV10 gave the saddles' heights over their two ends within 0.008 eV of this program's on average (1.0% of their mean size), and 0.04 eV at worst."], "outcome": "Its barrier is unknown, which doesn't show that the step is slow. At the top that was found, a spectator had reacted or been pushed off, or an atom of the slab had left its site. That may mean that the layer leaves it no room or reacts with it, or only that the search failed.", "reaction_energy_eV": {"covered": {"rev-vdW-DF2": 1.36, "r²SCAN+rVV10": 1.5, "optB88-vdW": 1.45, "RPBE": 1.13, "range": "0.37 eV, 27% of their mean size (0.14 eV without RPBE)", "signs": "agree"}}, "doubts": ["Some of these results are doubtful; see the notes after them."], "notes_on_the_results": {"doubts": ["SiH4*, with the layer, moves an atom of the slab by about 1.92 Å, so it doesn't simply lie on the face as that was cut.", "In rev-vdW-DF2 1 of 6 starts of SiH4* didn't stay as they were. The lowest of those moved an atom of the surface by 2.9 Å, 0.29 eV below the given state, which may be short-lived.", "Br*, with the layer, moves an atom of the slab by about 2.04 Å, so it doesn't simply lie on the face as that was cut.", "HBr*, with the layer, moves an atom of the slab by about 1.74 Å, so it doesn't simply lie on the face as that was cut.", "In rev-vdW-DF2 1 of 5 starts of HBr* didn't stay as they were. The lowest of those moved an atom of the surface by 2.6 Å, 0.31 eV below the given state, which may be short-lived.", "SiH3*, with the layer, moves an atom of the slab by about 2.11 Å, so it doesn't simply lie on the face as that was cut.", "In rev-vdW-DF2 2 of 4 starts of SiH3* didn't stay as they were. The lowest of those moved an atom of the surface by 2.7 Å, 0.30 eV below the given state, which may be short-lived.", "The layer itself may not last. In rev-vdW-DF2 a structure of it in which one of the slab's atoms left its site lay 0.65 eV lower, and was set aside."]}, "run_times": ["a search for a fragment's layers with the learned potential PET-MAD (96 atoms): 2,700 s on 16 vCPUs (AMD EPYC).", "anneals by molecular dynamics, and relaxations with a learned potential, and not DFT (84 atoms): 110 s on one shared H100.", "relaxations with a learned potential, and not DFT (84 atoms): 3 s on one shared H100.", "rev-vdW-DF2 relaxation of a slab in our DFT code, 4 runs (84 atoms): 79 to 117 s each on 16 vCPUs (AMD EPYC).", "rev-vdW-DF2 single point on a slab in our DFT code, with a search for lower electronic states, 4 runs (84 to 90 atoms): 20 to 773 s each on 16 vCPUs (AMD EPYC, Intel Xeon).", "a search for a fragment's poses with the learned potential PET-MAD (77 atoms): 201 s on 16 vCPUs (AMD EPYC).", "a search for a step's saddles with the learned potential PET-MAD, 2 runs (78 to 90 atoms): 3,530 to 5,350 s each on 16 vCPUs (AMD EPYC, Intel Xeon).", "a search for a fragment's poses among spectators with the learned potential PET-MAD (89 atoms): 563 s on 16 vCPUs (AMD EPYC).", "rev-vdW-DF2 search for a saddle and its ends in our DFT code, with the learned potential PET-MAD choosing the steps (90 atoms): 5,377 s on 16 vCPUs (Intel Xeon).", "r²SCAN+rVV10 single point on a slab in our DFT code, with a search for lower electronic states, 2 runs (84 to 90 atoms): 134 to 221 s each on 16 vCPUs (AMD EPYC, Intel Xeon).", "optB88-vdW single point on a slab in our DFT code, with a search for lower electronic states, 2 runs (84 to 90 atoms): 62 to 135 s each on 16 vCPUs (Intel Xeon).", "RPBE single point on a slab in our DFT code, with a search for lower electronic states, 2 runs (84 to 90 atoms): 41 to 62 s each on 16 vCPUs (AMD EPYC, Intel Xeon).", "rev-vdW-DF2 force constants of an adsorbate by finite differences in our DFT code (90 atoms): 560 s on 16 vCPUs (AMD EPYC)."]}